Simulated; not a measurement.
{"formula": "NaRh(CO3)2", "space_group": "R-3", "property": "band gap under pressure", "method": {"name": "r²SCAN, from cells of slightly less and more volume with the shape and atoms relaxed, at 0 K", "program": "dft", "known_error": "In our tests of r²SCAN on nine mostly stiff crystals without moments, the gap's dE/d ln V was on average 1.0 eV from the measured one and its dE/dP 7 meV per GPa, though a soft crystal's error per GPa can be many times that."}, "notes": ["The remaining notes are on the crystal's structure and ground state.", "In our tests on compounds of Rh, Ir, Pd, Pt or Au with oxygen or a halogen, the gap in r²SCAN was typically 30 to 50% narrower than HSE06's, which may itself be too wide."], "caution": "Some of these results are doubtful; see the notes after them.", "values": {"gap_slope_with_pressure_meV_per_GPa": 9.6, "gap_slope_with_log_volume_eV": -0.65, "least_direct_gap_slope_with_log_volume_eV": -0.93, "hydrostatic_bulk_modulus_GPa": 67.5}, "structure": {"cell": {"a": 4.716, "c": 16.066}, "sites": [["Na", "3a", 0, 0, 0], ["Rh", "3b", 0, 0, 0.5], ["C", "6c", 0, 0, 0.2369], ["O", "18f", 0.0173, 0.2806, 0.2389]], "relaxed_in": "r²SCAN", "starting_structure": "a calculated one from the Alexandria database"}, "ground_state": {"method": "r²SCAN", "program": "dft", "energy_above_hull_meV_per_atom": 0, "band_gap_eV": 2.36, "magnetic_order": "none"}, "notes_on_the_results": {"notes": ["With 2% less and more volume (steps of 0.02 in ln V), and the shape and atoms relaxed, the pressure changes by +1.44 and −1.26 GPa, which is a bulk modulus of 67.5 GPa. Each 1% of volume changes a by 0.12% and c by 0.76%.", "The r²SCAN gap changes by +13 meV when squeezed and by −13 meV when stretched, so dE/d ln V is −0.65 eV and dE/dP is 9.6 meV per GPa.", "The least direct gap changes by +19 meV when squeezed and by −18 meV when stretched, so its dE/d ln V is −0.93 eV and its dE/dP is 13.8 meV per GPa.", "A slope of under 1 eV in the volume is within the method's error, so even its sign is unsure."]}, "run_times": {"this_property": ["r²SCAN relaxation in a fixed cell, 5 runs (10 atoms, 432 k-points): from 3 s (1 step) to 10 s (4 steps) on 16 vCPUs, summing to 37 s.", "r²SCAN single point with band energies, 3 runs (10 atoms, 100 k-points, bands at 53 k-points): 14 s each on 4 vCPUs (Intel Xeon), summing to 42 s.", "Together these used 13 vCPU-minutes."]}}